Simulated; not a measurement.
{"layers_of": "Cl", "formula": "Cl", "series": "Only the coverage changes.", "face": "η₂-CuAl(001)", "about": "Part of a network of reactions for the thermal atomic layer deposition of CuAl on itself. The slab was cut from the crystal at rev-vdW-DF2's lattice (a = 12.064, b = 4.085, c = 6.914 Å), and is 11.3 Å thick, with its lowest 70% of atoms held and Al and Cu outermost. That cell is monoclinic, with β = 124.9°. In rev-vdW-DF2 it had the lowest surface energy of 43 endings of 6 low-index faces that aren't polar, each in its smallest cell, at chemical potentials midway between those of the film's equilibria with its two neighbouring solids. In rev-vdW-DF2's tests of this slab with Cl, CO and an adatom, a finer k-mesh than the energies' moved an energy of adsorption by up to 0.02 eV (1.6%), a wider cell (where the site was the same) by 0.01 eV (1.1%), and more held layers by 0.05 eV (3.6%), where the percentages are of those energies' mean size. The film is taken to be this form of the crystal, though it may grow in another, or be amorphous.", "method": "Plane-wave PAW DFT in our DFT code. rev-vdW-DF2 made the structures and vibrations, from starts that learned potentials proposed, and r²SCAN+rVV10, optB88-vdW and RPBE are single points on those structures. optB88-vdW is close kin to rev-vdW-DF2, so their agreement shows little. RPBE has no dispersion, so it binds large fragments too weakly, to the slab and to each other. A star marks what is adsorbed. Energies are electronic, with no zero-point energy unless they say so. PET-MAD ran with D3 dispersion. The slab is Al60Cu55, with its lowest 80 atoms held, in a cell of 1.23 nm² by 27.5 Å, with a dipole correction. Its k-mesh is 2×2 shifted for structures and 3×3 shifted for energies, which are extrapolated from a Gaussian smearing of 0.2 eV. Each energy had a search for lower electronic states. rev-vdW-DF2's also tested for a magnet, and the other methods have spin only where it found one. Each layer is the lowest that was found with every copy whole and touching the slab, and with no atom of the slab over about 1.8 Å from its site. It has to repeat with the cell, so an order that doesn't fit is missed. Copies may not come within bonding distance, of about 1.25 single bonds, except by metal, Si or B atoms, or as bare P. Nothing here tests a layer against breaking up, or against a compound of the film.", "known_errors": ["Against 9 binding energies of H, O and small molecules on Ru, Rh and Ir, derived from measurements, the mean absolute error was 0.33 eV (29% of the mean size) in rev-vdW-DF2, 0.49 (43%) in r²SCAN+rVV10, 0.33 (29%) in optB88-vdW and 0.29 (25%) in RPBE. In rev-vdW-DF2, all of them were too strong. RPBE's error is mostly that of NH₃ and two alkanes, which it binds too weakly or not at all. In rev-vdW-DF2, 7 differences between them of over 0.2 eV (0.61 on average) were 25% off, and 100% had the right sign. So rev-vdW-DF2 missed our pass mark (0.2 eV and 25%, with differences under 50% off and 85% right in sign). Trends between faces are barely tested. No measured case had a halogen, a precursor or a large ligand, or was on Mo or a compound.", "Against the 7 densest layers seen in vacuum on Ru and Rh, the mean absolute error was 0.10 of a layer (17% of the mean size) in rev-vdW-DF2, 0.14 (23%) in r²SCAN+rVV10, 0.10 (17%) in optB88-vdW and 0.08 (14%) in RPBE. Ours end where one more molecule binds by under 30 kT, partly at assumed temperatures, and Cl's and Br's were 56% and 31% too dense in rev-vdW-DF2, though slow sticking may limit the measured ones. Against 2 measured falls of binding with coverage on Ru, the mean absolute error was 0.18 eV (41% of the mean size) in rev-vdW-DF2, 0.15 (34%) in r²SCAN+rVV10, 0.18 (40%) in optB88-vdW and 0.07 (16%) in RPBE. So rev-vdW-DF2 met our pass mark (20% in the layers, and 0.2 eV and 50% in the falls). No measured case was of a large ligand, or on Mo or a compound.", "For 42 random fragments and faces, a search twice as long from another seed differed by 0.010 eV a copy on average over 216 counts (4% of their mean change with coverage), and 0.24 at worst, where no atom of the slab had moved by over 0.8 Å. Where one had, it was 0.037 eV a copy on average over 69 counts (11% of their mean change with coverage), and 0.23 at worst.", "In 54 random cases with no spin in the narrower cells, VASP's r²SCAN+rVV10 gave the changes in a copy's mean energy with coverage within 0.011 eV of this program's on average (2.4% of their mean size), and 0.05 eV at worst."], "search": "At each count the learned potential PET-MAD began 64 to 96 relaxations, of ordered and random arrangements and of changes to the lowest. Another learned potential also ranked the lowest, with short anneals. DFT relaxed up to 4 of each count, and a lower one may exist.", "reaction": "½ Cl2(g) → Cl*", "how_to_read": "A further copy's energy is the mean for those added since the row before. Structures have z from the clean slab's highest atom. Only the last listed copy vibrates, with everything else still, and it needn't be a typical one.", "clean_face_in_rev-vdW-DF2": {"sides_Å": [[11.86, 0.0], [-5.73, 10.39]], "repeats_of_its_smallest_cell": 5, "work_function_eV": 4.09, "highest_atoms_Å": "Cu -0.30 7.53 -1.24; Cu -3.82 9.61 -1.24; Cu 3.22 5.45 -1.24; Cu 6.74 3.37 -1.24; Cu 10.25 1.30 -1.24; Cu 7.70 0.99 -1.13; Cu 4.18 3.06 -1.13; Cu 5.49 9.30 -1.13; Cu -2.85 7.22 -1.13; Cu 0.66 5.14 -1.13; Al -1.62 9.31 -0.19; Al 0.59 1.00 -0.19; Al 1.90 7.24 -0.19; Al 5.42 5.16 -0.19; Al 8.94 3.08 -0.19; Cu 0.84 9.46 -0.05; Cu 3.05 1.15 -0.05; Cu 4.36 7.38 -0.05; Cu 7.88 5.30 -0.05; Cu -0.47 3.23 -0.05; Al 5.52 1.32 0.00; Al 2.00 3.39 0.00; Al 3.31 9.63 0.00; Al 6.83 7.55 0.00; Al -1.51 5.47 0.00"}, "layers": [{"copies": 1, "per_nm²": 0.8, "each_further_copy_eV": {"rev-vdW-DF2": -2.64, "r²SCAN+rVV10": -2.8, "optB88-vdW": -2.73, "RPBE": -2.42, "range": "0.38 eV, 14% of their mean size (0.16 eV without RPBE)", "signs": "agree"}, "in_rev-vdW-DF2": {"copies_by_their_bonds": {"Cl to 1 Al": 1}, "bonds_to_the_slab_Å": {"Cl–Al": "2.17"}, "mean_bader_charge_e": -0.84, "work_function_eV": 4.57, "largest_move_of_a_slab_atom_Å": 0.31, "the_last_copy's_wavenumbers_cm-1": "55 59 291", "structure_Å": "Cl -1.05 6.26 2.31"}}, {"copies": 5, "per_nm²": 4.1, "each_further_copy_eV": {"rev-vdW-DF2": -2.46, "r²SCAN+rVV10": -2.6, "optB88-vdW": -2.56, "RPBE": -2.2, "range": "0.40 eV, 16% of their mean size (0.14 eV without RPBE)", "signs": "agree"}, "mean_of_all_copies_eV": {"rev-vdW-DF2": -2.5, "r²SCAN+rVV10": -2.64, "optB88-vdW": -2.6, "RPBE": -2.24}, "in_rev-vdW-DF2": {"copies_by_their_bonds": {"Cl to 1 Al": 5}, "bonds_to_the_slab_Å": {"Cl–Al": "2.14"}, "to_the_nearest_other_copy_Å": "4.08 to 4.09", "mean_bader_charge_e": -0.8, "work_function_eV": 5.92, "largest_move_of_a_slab_atom_Å": 0.31, "the_last_copy's_wavenumbers_cm-1": "53 58 310", "structure_Å": "Cl -1.03 6.29 2.27; Cl 3.79 10.44 2.27; Cl -4.55 8.36 2.26; Cl 6.00 2.13 2.26; Cl 2.48 4.21 2.27"}}, {"copies": 7, "per_nm²": 5.7, "each_further_copy_eV": {"rev-vdW-DF2": -2.04, "r²SCAN+rVV10": -2.17, "optB88-vdW": -2.12, "RPBE": -1.58, "range": "0.59 eV, 30% of their mean size (0.13 eV without RPBE)", "signs": "agree"}, "mean_of_all_copies_eV": {"rev-vdW-DF2": -2.37, "r²SCAN+rVV10": -2.51, "optB88-vdW": -2.46, "RPBE": -2.05}, "in_rev-vdW-DF2": {"copies_by_their_bonds": {"Cl to 1 Al": 5, "Cl to 2 Al": 1, "Cl to 1 Al and 1 Cu": 1}, "bonds_to_the_slab_Å": {"Cl–Al": "2.14 to 2.41", "Cl–Cu": "2.44"}, "to_the_nearest_other_copy_Å": "3.44 to 3.81", "mean_bader_charge_e": -0.78, "work_function_eV": 5.96, "largest_move_of_a_slab_atom_Å": 0.66, "the_last_copy_is_bonded": "Cl to 1 Al", "the_last_copy's_wavenumbers_cm-1": "78 88 314", "structure_Å": "Cl 5.49 2.04 2.26; Cl -0.87 6.27 2.20; Cl 8.89 1.57 1.99; Cl 3.89 8.58 2.02; Cl 2.47 4.37 2.18; Cl 7.52 7.72 2.27; Cl 0.40 0.69 2.34"}}, {"copies": 10, "per_nm²": 8.1, "mean_of_all_copies_eV": {"rev-vdW-DF2": -2.25, "r²SCAN+rVV10": -2.41, "optB88-vdW": -2.34, "RPBE": -1.88}, "in_rev-vdW-DF2": {"copies_by_their_bonds": {"Cl to 2 Al": 4, "Cl to 1 Al": 4, "Cl to 1 Al and 1 Cu": 2}, "bonds_to_the_slab_Å": {"Cl–Al": "2.13 to 2.33", "Cl–Cu": "2.58"}, "to_the_nearest_other_copy_Å": "3.28 to 3.45", "mean_bader_charge_e": -0.79, "work_function_eV": 5.6, "largest_move_of_a_slab_atom_Å": 1.56, "the_last_copy_is_bonded": "Cl to 1 Al", "the_last_copy's_wavenumbers_cm-1": "83 104 304", "structure_Å": "Cl 5.20 3.94 2.09; Cl 1.68 6.84 2.33; Cl -5.19 10.53 2.13; Cl -2.57 8.54 2.10; Cl 8.22 2.62 2.13; Cl 6.12 7.13 1.78; Cl 3.46 9.88 2.30; Cl -1.47 5.43 2.34; Cl 5.52 0.48 1.79; Cl 1.95 3.40 2.34"}}, {"copies": 12, "per_nm²": 9.7, "mean_of_all_copies_eV": {"rev-vdW-DF2": -2.12, "r²SCAN+rVV10": -2.27, "optB88-vdW": -2.2, "RPBE": -1.69}, "in_rev-vdW-DF2": {"copies_by_their_bonds": {"Cl to 2 Al": 7, "Cl to 1 Al and 1 Cu": 5}, "bonds_to_the_slab_Å": {"Cl–Al": "2.21 to 2.53", "Cl–Cu": "2.37 to 2.58"}, "to_the_nearest_other_copy_Å": "3.21 to 3.36", "mean_bader_charge_e": -0.78, "work_function_eV": 5.22, "largest_move_of_a_slab_atom_Å": 1.32, "the_last_copy_is_bonded": "Cl to 1 Al and 1 Cu", "the_last_copy's_wavenumbers_cm-1": "119 175 233", "structure_Å": "Cl 8.60 1.68 1.96; Cl 5.57 3.52 1.97; Cl 2.73 1.59 2.45; Cl 2.66 8.56 1.49; Cl -3.12 8.51 1.93; Cl -0.11 6.72 1.96; Cl 5.64 10.35 1.96; Cl 2.60 5.00 2.13; Cl 8.83 5.16 2.00; Cl -0.24 3.29 2.40; Cl 5.71 7.06 2.03; Cl -0.07 10.53 1.94"}}, {"copies": 13, "per_nm²": 10.6, "mean_of_all_copies_eV": {"rev-vdW-DF2": -2.06, "r²SCAN+rVV10": -2.23, "optB88-vdW": -2.15, "RPBE": -1.61}, "in_rev-vdW-DF2": {"copies_by_their_bonds": {"Cl to 1 Al and 1 Cu": 6, "Cl to 2 Al": 4, "Cl to 1 Al": 3}, "bonds_to_the_slab_Å": {"Cl–Al": "2.13 to 2.41", "Cl–Cu": "2.31 to 2.55"}, "to_the_nearest_other_copy_Å": "3.16 to 3.31", "mean_bader_charge_e": -0.76, "work_function_eV": 5.56, "largest_move_of_a_slab_atom_Å": 1.69, "the_last_copy_is_bonded": "Cl to 1 Al and 1 Cu", "the_last_copy's_wavenumbers_cm-1": "138 214 277", "structure_Å": "Cl 2.82 1.30 2.24; Cl -1.53 6.12 2.04; Cl 1.57 6.85 2.22; Cl 3.97 4.52 2.36; Cl 9.27 2.79 2.24; Cl 11.58 0.43 2.16; Cl 6.06 2.00 2.23; Cl 7.03 5.21 1.98; Cl -0.71 9.42 1.78; Cl -3.91 8.35 1.97; Cl 2.46 10.06 1.60; Cl 4.72 7.70 2.36; Cl 0.72 3.69 1.74"}}], "denser_layers": "With 14 copies PET-MAD's relaxations left no such layer: one of the slab's atoms left its site (30 starts); two copies came within bonding distance (2 starts). DFT didn't try that count. So the last row is where the search ended, and a real layer may saturate before or after it.", "whether_the_methods_agree_on_further_copies": {"margin_eV": 0.05, "on_each_member's_sign": {"agree": 3, "disagree": 0}, "on_each_pair's_order": {"agree": 3, "disagree": 0}}, "doubts": ["Some of these results are doubtful; see the notes after them."], "notes_on_the_results": {"doubts": ["With 10, 12, 13 in the cell, atoms of the slab move by up to 1.7 Å, which the listed structures don't show. So those energies include a lifting of atoms or a rebuilding of the face, which wasn't searched for itself. They can lie several eV a cell above the lowest, so no further copy's energy is listed between such a row and the next."]}, "run_times": ["a search for a fragment's layers with the learned potential PET-MAD (130 atoms): 2,861 s on 16 vCPUs (Intel Xeon).", "anneals by molecular dynamics, and relaxations with a learned potential, and not DFT, 6 runs (116 to 128 atoms): 111 to 149 s each on one shared H100.", "relaxations with a learned potential, and not DFT, 6 runs (116 to 128 atoms): 1 to 3 s each on one shared H100.", "rev-vdW-DF2 relaxation of a slab in our DFT code, 24 runs (115 to 128 atoms): 54 to 338 s each on 16 vCPUs (AMD EPYC, Intel Xeon).", "rev-vdW-DF2 single point on a slab in our DFT code, with a search for lower electronic states, 8 runs (115 to 128 atoms): 61 to 1,316 s each on 16 vCPUs (AMD EPYC, Intel Xeon).", "r²SCAN+rVV10 single point on a slab in our DFT code, with a search for lower electronic states, 7 runs (115 to 128 atoms): 171 to 980 s each on 16 vCPUs (AMD EPYC, Intel Xeon).", "optB88-vdW single point on a slab in our DFT code, with a search for lower electronic states, 7 runs (115 to 128 atoms): 54 to 266 s each on 16 vCPUs (AMD EPYC, Intel Xeon).", "RPBE single point on a slab in our DFT code, with a search for lower electronic states, 7 runs (115 to 128 atoms): 43 to 81 s each on 16 vCPUs (AMD EPYC).", "rev-vdW-DF2 force constants of an adsorbate by finite differences in our DFT code, 6 runs (116 to 128 atoms): 154 to 441 s each on 16 vCPUs (AMD EPYC, Intel Xeon)."]}